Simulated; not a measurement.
{"formula": "Li2Fe2Cl7", "space_group": "C2/m", "property": "effective masses", "method": {"name": "r²SCAN+U+rVV10 without spin–orbit coupling or phonons, as the bare bands' conductivity masses, averaged over each edge's carriers at 300 K", "program": "The DFT code and BoltzTraP2 26.3.1"}, "notes": ["A carrier's mass is the harmonic mean over directions.", "The distance to the next band is the least at one k-point, among the states within 0.1 eV of the edge.", "The moments are held in their order, which a real crystal may have lost at 300 K. Another order, even of nearly the same energy, can halve or double a heavy mass.", "Values are capped at 50 mₑ. A heavier mass is only rough, and the interpolation's noise can make it far too light.", "These masses can depend strongly on the U, and with the same U two codes differed by a quarter in one of our tests. Real carriers in such a crystal may hop as small polarons, which are left out.", "The remaining notes are on the crystal's structure and ground state.", "In our tests on five chlorides and bromides, the gap in r²SCAN with a U was up to 1.5 eV too narrow.", "r²SCAN+U+rVV10 can choose the wrong magnetic order, or give one to a crystal that really has none."], "caution": "Some of these results are doubtful; see the notes after them.", "values": {"electron_mass_mₑ": 3.3, "electron_masses_by_direction_mₑ": {"at 5° from c": 1.1, "at 5° from the normal to the bc plane": 21, "along b": "over 50"}, "electron_density_of_states_mass_mₑ": 5.5, "effective_density_of_conduction_states_at_300_K_per_cm3": 3.2e+20, "distance_to_the_next_conduction_band_of_its_spin_eV": 1.04, "hole_mass_mₑ": 6.1, "hole_masses_by_direction_mₑ": {"at 6° from c": 2.1, "at 6° from the normal to the bc plane": 38, "along b": "over 50"}, "hole_density_of_states_mass_mₑ": 7.5, "effective_density_of_valence_states_at_300_K_per_cm3": 5.2e+20, "distance_to_the_next_valence_band_of_its_spin_eV": 1.24}, "structure": {"cell": {"a": 6.352, "b": 11.213, "c": 9.445, "beta": 106.05}, "sites": [["Li", "4g", 0, 0.1757, 0], ["Fe", "4i", 0.0871, 0, 0.7549], ["Cl", "2c", 0, 0, 0.5], ["Cl", "4i", 0.2147, 0, 0.1655], ["Cl", "8j", 0.2526, 0.1732, 0.8336]], "relaxed_in": "r²SCAN+U+rVV10 (U = 2.5 eV on Fe)", "starting_structure": "a calculated one from the Alexandria database"}, "ground_state": {"method": "r²SCAN+U+rVV10", "program": "dft", "energy_above_hull_meV_per_atom": 139, "magnetic_order": "antiferromagnetic"}, "notes_on_the_results": {"notes": ["Electrons: 1.15 mₑ at 5° from c, 20.6 at 5° from the normal to the bc plane and 3900 along b, with a harmonic mean of 3.27. Their density-of-states mass, with all bands and valleys, is 5.50 mₑ. At the edge's own wavevector, the next band of its spin lies 1.14 eV higher. Among the states within 0.1 eV of the edge, that vertical distance falls to about 1.04 eV.", "Holes: 2.14 mₑ at 6° from c, 37.9 at 6° from the normal to the bc plane and 7900 along b, with a harmonic mean of 6.07. Their density-of-states mass, with all bands and valleys, is 7.52 mₑ. At the edge's own wavevector, the next band of its spin lies 1.50 eV lower. Among the states within 0.1 eV of the edge, that vertical distance falls to about 1.24 eV.", "The magnetic cell is twice as large as the crystal's primitive cell. That folds the bands, so the next band can be the same one, brought from another wavevector."], "on_the_method": {"known_error": "We have no test on magnets or on bands as narrow as its electrons' and holes', whose masses depend strongly on the functional and the U, and whose real carriers often hop as small polarons."}}, "run_times": {"this_property": ["r²SCAN+U+rVV10 single point with band energies, 5 runs (22 atoms, 60 k-points, spin-polarised): from 37 s (bands at 32 k-points) to 3.0 min (bands at 320 k-points) on 16 vCPUs (Intel Xeon), summing to 8.6 min.", "BoltzTraP2, band interpolation and Boltzmann transport (22 atoms, 4 bands, 259 irreducible k-points): 3 s on 4 vCPUs (Intel Xeon).", "Together these used 2.3 vCPU-hours."]}}